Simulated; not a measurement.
{"formula": "K4UO2(PO4)2", "space_group": "P4_2/nmc", "property": "Bader charges", "method": {"name": "r²SCAN, with Bader's analysis of the density", "program": "our DFT code", "known_error": "In our tests on over 100 crystals, our DFT code's and VASP's mean charges of an element differed by 0.01 e in the median, and by about 0.3 e at most, in perchlorates, where our DFT code's match a calculation with all the electrons."}, "notes": ["Sites are numbered by element in the order of the structure's list, and are given only where an element's atoms differ by 0.05 e or more.", "A Bader charge is not an oxidation state: in a salt it's usually smaller, and in an alloy it also counts how the atoms share the space.", "Our own script averages the atoms' charges, and gives any maximum of the density on a bond between two like atoms of a non-metal or metalloid to those atoms.", "The values leave out spin–orbit coupling.", "The remaining notes are on the crystal's structure and ground state.", "Where empty 5f levels set the gap, that in r²SCAN can be far narrower than a hybrid functional's, and we haven't tested it against measurement.", "With spin–orbit coupling a gap in r²SCAN is usually too narrow, so it needn't be nearer the real one than the gap without."], "values": {"mean_charges_e": {"K": 0.88, "U": 3.09, "P": 3.84, "O": -1.43}, "charges_of_unlike_sites_e": {"O1": -1.01, "O2": -1.59, "O3": -1.49}, "mean_basin_volumes_Å3": {"K": 20.2, "U": 14.7, "P": 2.9, "O": 17.6}}, "structure": {"origin_choice": 2, "cell": {"a": 6.901, "c": 11.843}, "sites": [["K", "8g", 0.25, 0.0024, 0.5784], ["U", "2a", 0.75, 0.25, 0.75], ["P", "4d", 0.25, 0.25, 0.331], ["O", "4c", 0.75, 0.25, 0.5961], ["O", "8g", 0.25, 0.0664, 0.902], ["O", "8g", 0.25, 0.075, 0.2457]], "relaxed_in": "r²SCAN", "starting_structure": "a calculated one from the Materials Project"}, "ground_state": {"method": "r²SCAN", "program": "our DFT code", "energy_above_hull_meV_per_atom": 0, "magnetic_order": "none"}, "run_times": {"this_property": ["Our DFT code, r²SCAN single point with Bader charges (34 atoms, 64 k-points): 50 s on 4 vCPUs (AMD EPYC)."]}}